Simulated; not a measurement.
{"formula": "In2O3", "space_group": "Pbcn", "property": "point defect", "of": {"defect": "F on O's site", "site": ["O", "4c", 0, 0.9573, 0.25]}, "method": {"name": "DD-RSH-CAM supercell at one k-point, with the atoms held where r²SCAN left them after a search in PBEsol, and corrected for its size", "program": "VASP 6.6.1, with our DFT code for the band gap and the permittivities, and pydefect 0.10.1 for the correction", "known_error": "Seventeen donors' levels were 0.19 eV from measured ones on average, but the six deeper than 0.1 eV were 0.4 off and the worst 1.7."}, "notes": ["Charges from +1 to −1 were calculated, in a supercell of 80 atoms whose images lie 11.0 Å apart. There, at one mean-value k-point, away from Γ, VASP relaxed eleven defect structures with PBEsol, and then, with r²SCAN, the best at each charge that the defect held. A relaxation stops, often at its first step in the second functional, once it is predicted to gain under 4 meV more in the first or 8 meV in the second, and that gain is counted. One that runs out of steps may have up to 50 meV left. The size correction (after Kumagai and Oba) uses a static permittivity of 12.1 to 15.0 by axis. Of two sites it is on the one that is lowest at a charge of +1, by 0.21 eV in PBEsol. Its other charges were started only there, and on another site its levels may differ.", "Only the nearest neighbours are listed, so longer bonds may be left out.", "The remaining notes are on the crystal's structure and ground state.", "The gap of an oxide of Zn, Cd, In or tetravalent Sn in r²SCAN is often half the real one."], "caution": "Some of these results are doubtful; see the notes after them.", "structure": {"cell": {"a": 7.974, "b": 5.516, "c": 5.611}, "sites": [["In", "8d", 0.1146, 0.2475, 0.0288], ["O", "4c", 0, 0.9573, 0.25], ["O", "8d", 0.1508, 0.3903, 0.3955]], "relaxed_in": "r²SCAN", "starting_structure": "a calculated one from the Materials Project"}, "values": {"host_band_gap_eV": 3.36, "stable_charges": [1, 0], "transition_levels": [{"charges": "+1/0", "above_valence_band_eV": 3.35, "below_conduction_band_eV": 0.01, "kind": "shallow donor"}]}, "ground_state": {"method": "r²SCAN", "program": "our DFT code", "energy_above_hull_meV_per_atom": 39, "magnetic_order": "none"}, "notes_on_the_results": {"notes": ["VASP then ran DD-RSH-CAM on two of the defect's structures and on the perfect cell, with the atoms held. Those are the states that were stable in r²SCAN or might become so, and the hybrid hasn't tested any other charge. The valence-band top is the perfect cell's highest level, moved by r²SCAN's step from its k-point to the true top, and the gap of 3.4 eV is DD-RSH-CAM's by our DFT code. DD-RSH-CAM's share of exact exchange falls from 100% at short range to 21% at long range, which is the inverse of the crystal's electronic permittivity, and is half way between at 0.3 Å.", "As the Fermi level rises through the gap, the defect's charge goes from +1 to 0. (+1/0) is shallow: no deeper state of its electron was found, and a hydrogen-like model with a calculated band mass of 0.18 free-electron masses binds it by roughly 0.014 eV. No negative state was found to be stable in the gap.", "Counting from the valence-band top, the study from r²SCAN's energies, in HSE06's gap of 2.5 eV, has (+1/0) shallow, about 0.014 eV from the conduction-band bottom by a hydrogen-like model.", "At a charge of +1, it has 4 In at 2.24 to 2.37 Å, where O had 4 In at 2.14 to 2.22 Å.", "In DD-RSH-CAM some of the charge is in a band at a charge of 0, so that state is left out.", "At a charge of −1 the extra electrons spread widely from each of the search's usual starting structures that settled in PBEsol, whose conduction band lies too low. So four distorted starting structures were relaxed again at a k-point where that band lies 1.05 eV higher. None gave a settled structure with those electrons localised in the gap. A DX centre isn't ruled out.", "These further numbers aren't settled. A state at a charge of 0 isn't counted, since some of the charge is in a band. If it is counted, then by DD-RSH-CAM's own states, at +1 and 0, (+1/0) lies 0.50 eV inside the conduction band. The energy of so spread an electron depends on the cell. At its one k-point, the perfect crystal's lowest empty level lies 1.06 eV above the conduction-band bottom, and the electron gains up to 0.38 eV by exchange with itself.", "A shallow level's depth isn't the hybrid's own, since the model takes its mass and permittivity from the study in r²SCAN. In our tests on nine oxides of Zn, Cd or main-group metals, DD-RSH-CAM's gap was always wider than the measured one, by 0.7 eV on average. So this gap may be too wide, and levels may lie nearer one edge or both than is given.", "The remaining notes are on the crystal's structure and ground state.", "The crystal lies 39 meV per atom above another structure of this formula, a measured one (COD 2310009) in space group Ia-3."]}, "run_times": {"this_property": ["Our DFT code, r²SCAN DFPT permittivity and Born charges with their ground state (20 atoms, 72 k-points, further k-points of its own for the field's response): 38 s on 16 vCPUs (AMD EPYC).", "Our DFT code, RPA@r²SCAN dielectric matrix at one q-point with its ground state (20 atoms, 2 k-points, 1,030 empty bands, 150 eV screening cutoff): 21 s on 16 vCPUs (AMD EPYC).", "Our DFT code, DD-RSH-CAM single point (20 atoms, 32 k-points): 57 s on 16 vCPUs (AMD EPYC).", "Our DFT code, DD-RSH-CAM's screened stand-in single point with band energies (20 atoms, 32 k-points, bands at 2 k-points): 89 s on 16 vCPUs (AMD EPYC).", "Our DFT code, r²SCAN single point (20 atoms, 36 k-points): 10 s on 4 vCPUs (AMD EPYC).", "Our DFT code, HSE06 single point with band energies (20 atoms, 32 k-points, bands at 2 k-points): 2.6 min on 16 vCPUs (Intel Xeon).", "Our DFT code, r²SCAN single point with band energies (20 atoms, 90 k-points, bands at 4 k-points): 10 s on 4 vCPUs (AMD EPYC).", "Our DFT code, r²SCAN DFPT Γ-point phonons, permittivity and Born charges with their ground state (20 atoms, 72 k-points, further k-points of its own for the field's response): 2.3 min on 16 vCPUs (AMD EPYC).", "pydefect, finite-size charge corrections, 11 runs: 1 to 4 s each on 4 vCPUs, summing to 23 s.", "Its runs, timed or not, include those on the perfect crystal, and the semilocal search for the defect's structures."]}}